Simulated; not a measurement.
{"formula": "SrPtSnSi2", "space_group": "I4mm", "property": "Mössbauer parameters", "of": {"nucleus": "119Sn"}, "method": {"name": "r²SCAN", "program": "dft", "known_error": "In our tests its isomer shifts missed 27 measured ones by 0.12 mm/s on average, and its splittings were typically a quarter off, and too large for tin(II)."}, "notes": ["The parameters are for atoms at rest. Velocities are for the γ ray of 23.87 keV. The splitting has the sign of eQVzz, for the excited level's tabulated quadrupole moment Q of −132 mb (Stone, IAEA, INDC(NDS)-0833, 2021).", "The isomer shift is against CaSnO₃ or SnO₂, from the density at the nucleus by a straight line that is fitted to the measured shifts of 27 sites. How well it ranks similar crystals hasn't been tested.", "Spin–orbit coupling is left out, which can move the gradients at and beside Pt and Sn. In our tests it moved some heavy elements' by next to nothing, and Bi's in Bi₂Se₃ by over half.", "The remaining notes are on the crystal's structure and ground state.", "r²SCAN puts grey tin, the reference for Sn, about 0.1 eV per atom too far below white tin, the metal (against the real difference in Mehl et al., arXiv:2010.07168). So a metal's formation energy can be about 0.1 eV too high for each Sn atom, as our fit to measured intermetallics also finds, with a wide scatter. That changes its energy above the hull only where elemental Sn is a competing phase."], "values": {"sites": {"Sn": {"isomer_shift_mm_per_s": 1.92, "quadrupole_splitting_mm_per_s": 0.73, "Vzz_1e21_V_per_m2": -8.76, "asymmetry": 0, "Vzz_axis": "along c (towards a neighbouring Pt)"}}}, "structure": {"cell": {"a": 4.513, "c": 10.403}, "sites": [["Sr", "2a", 0, 0, 0], ["Pt", "2a", 0, 0, 0.3423], ["Sn", "2a", 0, 0, 0.6008], ["Si", "4b", 0, 0.5, 0.2535]], "relaxed_in": "r²SCAN", "starting_structure": "a calculated one from the Open Quantum Materials Database"}, "ground_state": {"method": "r²SCAN", "program": "dft", "energy_above_hull_meV_per_atom": 77, "magnetic_order": "none"}, "notes_on_the_results": {"notes": ["By Löwdin's projections, Sn's valence shell holds 1.30 s and 2.72 p electrons, of which the p orbital along the axis of Vzz holds 0.99 electrons, and the two across it 0.87 each on average. These counts move charge from anions to cations, so they compare only between sites with like neighbours, and to about 0.03 electron. In our tests an imbalance of under 0.2 electron followed the gradient poorly. In a few test crystals an s electron was worth about +3.6 mm/s of shift, and a p electron −0.4."]}, "run_times": {"this_property": ["r²SCAN single point with electric field gradients, 2 runs (5 atoms): 24 s (1,728 k-points) and 39 s (3,888 k-points) on 4 vCPUs (Intel Xeon).", "r²SCAN single point (5 atoms, 864 k-points): 14 s on 4 vCPUs (Intel Xeon).", "Together these used 5.1 vCPU-minutes."]}}